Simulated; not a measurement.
{"material": "amorphous CaSiO₃ on 4H-SiC", "family": "amorphous insulators on GaN and silicon carbide", "design": {"channel": "4H-SiC", "host": "Si", "guest": "Ca", "share": 0.5, "nitrogen": 0}, "what": "one cell of amorphous CaSiO₃", "formula": "Ca23O69Si23", "method": "Quenched from the melt with the learned potential PET-MAD, which also gave the vibrations, and relaxed with its cell in r²SCAN (our DFT code). The gap with vibrations is from one snapshot, so its difference from the gap at rest is noisy. A gap is at Γ. It passes over one filled level for every 20 anions, and up to as many empty ones that are spread over fewer than ten atoms. The optical permittivity is from r²SCAN in VASP.", "check_against_measurements": {"summary": "Barriers for holes were compared with 18 photoemission values from three groups, mostly of simple oxides on GaN. A change of insulator within one group's values was 0.63 eV off, against 1.03 eV for predicting no change, but among the metal oxides alone it was hardly better than predicting no change. Barriers for electrons failed the same check (1.6 eV off, no better than no change), and oxynitrides, the interface's own dipole and the other properties are unchecked.", "properties": {"barrier for holes": {"bar": "missed, with an error in a change of 0.63 eV, where 0.5 was allowed and predicting no change gives 1.03", "least_change_taken_as_resolved": "0.65 eV"}}, "failed": {"barrier for electrons": "an error in a change of 1.63 eV, against a bar of 0.50 and 1.60 for predicting no change"}}, "known_limit": "Against 12 measured cases on GaN and SiC, ten of this method's conduction edges were within about 0.8 eV, as often high as low. MgO's was about 3 eV too low, and that of an oxide of Al and Ti 1.5 eV too high. So a change in the barrier for electrons between insulators was no better than predicting none.", "caveats": ["By our own rule, a cell is partly crystallised if its cations' strongest Bragg peak is over half a perfect crystal's. Glassy ones have 0.15 to 0.4 of it, and some lie between.", "The hybrid's gaps of these glasses can miss those of real films by about 2 eV either way. Silica's is 9.9 eV against a measured 8.9 (Afanas'ev and Stesmans, 2000), and MgO's barriers on GaN are 2.3 eV for holes and 0.1 for electrons, against a measured 1.2 and 2.8 (Supardan and colleagues, 2019)."], "quench_ps": 13.8, "partly_crystallised": false, "density_g_cm3": 2.659, "optical_permittivity_zz": 2.574, "gap_ev": {"r2scan": 4.456, "hse06": 5.462, "dielectric_dependent_pbe0": 7.48, "dielectric_dependent_pbe0_with_vibrations": 7.199}, "cations": {"Ca": {"anions_around": 5.957, "median_bond_angstrom": 2.388}, "Si": {"anions_around": 4.0, "median_bond_angstrom": 1.63}}, "largest_force_left_ev_angstrom": 0.038, "structure_from_learned_potential": {"lattice_angstrom": [[12.055, 0.0, 0.0], [0.0, 12.055, 0.0], [0.0, 0.0, 12.055]], "sites_fractional": [["Ca", 0.7239, 0.0067, 0.0701], ["O", 0.1625, 0.2699, 0.437], ["O", 0.1003, 0.555, 0.1303], ["O", 0.7998, 0.599, 0.052], ["O", 0.4891, 0.9133, 0.7664], ["O", 0.2082, 0.0738, 0.5307], ["Ca", 0.1868, 0.2173, 0.8437], ["Ca", 0.9806, 0.0065, 0.2661], ["O", 0.3004, 0.2485, 0.9905], ["Si", 0.6943, 0.6804, 0.0849], ["O", 0.1168, 0.3277, 0.1344], ["O", 0.0597, 0.6131, 0.3341], ["Si", 0.9557, 0.05, 0.9875], ["Si", 0.1809, 0.8809, 0.247], ["Si", 0.1759, 0.4426, 0.1586], ["O", 0.7417, 0.5396, 0.6579], ["O", 0.3455, 0.4381, 0.8749], ["Si", 0.1043, 0.4887, 0.3726], ["O", 0.9961, 0.9253, 0.97], ["O", 0.4617, 0.1314, 0.7938], ["Ca", 0.3626, 0.0427, 0.6464], ["Ca", 0.5523, 0.8419, 0.5541], ["O", 0.9054, 0.0824, 0.1091], ["O", 0.9554, 0.8193, 0.6107], ["Ca", 0.4731, 0.1629, 0.0184], ["Ca", 0.4924, 0.651, 0.2124], ["O", 0.1925, 0.2529, 0.6611], ["O", 0.7297, 0.0623, 0.483], ["O", 0.8161, 0.9108, 0.7612], ["O", 0.71, 0.0198, 0.2726], ["O", 0.8684, 0.9152, 0.3753], ["O", 0.5172, 0.0357, 0.5331], ["O", 0.176, 0.7517, 0.1968], ["O", 0.5742, 0.1667, 0.3668], ["Si", 0.0288, 0.2747, 0.406], ["Si", 0.3545, 0.372, 0.992], ["O", 0.4016, 0.6777, 0.4943], ["O", 0.677, 0.6755, 0.2161], ["O", 0.5749, 0.0074, 0.9456], ["Ca", 0.8093, 0.2251, 0.5917], ["Ca", 0.056, 0.3925, 0.6515], ["O", 0.9918, 0.1827, 0.3176], ["Si", 0.7306, 0.4416, 0.7483], ["O", 0.3585, 0.7927, 0.9085], ["O", 0.2644, 0.9364, 0.7741], ["O", 0.3121, 0.9094, 0.2705], ["Si", 0.7451, 0.9584, 0.3927], ["Ca", 0.53, 0.8199, 0.9698], ["O", 0.9577, 0.7285, 0.1799], ["O", 0.3671, 0.7477, 0.6934], ["Ca", 0.3736, 0.3499, 0.3701], ["Ca", 0.0302, 0.6559, 0.5414], ["Si", 0.9989, 0.6454, 0.8176], ["Si", 0.5486, 0.0329, 0.8163], ["O", 0.8303, 0.0622, 0.9183], ["Ca", 0.9129, 0.765, 0.0004], ["O", 0.605, 0.6297, 0.5122], ["O", 0.0505, 0.5784, 0.717], ["Si", 0.6063, 0.1263, 0.4954], ["Ca", 0.3662, 0.0625, 0.3931], ["Ca", 0.5421, 0.4906, 0.9079], ["O", 0.6666, 0.8546, 0.4146], ["Ca", 0.4776, 0.3155, 0.6562], ["O", 0.9631, 0.2837, 0.5197], ["O", 0.0418, 0.1429, 0.9463], ["O", 0.8311, 0.3574, 0.7268], ["O", 0.2127, 0.4614, 0.2906], ["O", 0.744, 0.4989, 0.8741], ["O", 0.5799, 0.64, 0.0241], ["O", 0.4622, 0.8211, 0.139], ["O", 0.0127, 0.3942, 0.3356], ["O", 0.7264, 0.8058, 0.0405], ["O", 0.3597, 0.0136, 0.0769], ["O", 0.1093, 0.8965, 0.3568], ["O", 0.1203, 0.4937, 0.5017], ["O", 0.8814, 0.1241, 0.7237], ["Si", 0.8014, 0.0408, 0.785], ["O", 0.3611, 0.8865, 0.5313], ["Si", 0.3205, 0.7623, 0.5631], ["Si", 0.4068, 0.9359, 0.174], ["Si", 0.2254, 0.2072, 0.5409], ["O", 0.6153, 0.1503, 0.1385], ["O", 0.0829, 0.3615, 0.8356], ["Si", 0.8527, 0.8036, 0.6913], ["Si", 0.7308, 0.6337, 0.5647], ["O", 0.6233, 0.2336, 0.5684], ["O", 0.9536, 0.5557, 0.913], ["O", 0.4825, 0.3613, 0.0262], ["O", 0.669, 0.0602, 0.7587], ["O", 0.1901, 0.7484, 0.5526], ["O", 0.2837, 0.4567, 0.0778], ["O", 0.4508, 0.4604, 0.5483], ["O", 0.3377, 0.1987, 0.2703], ["Ca", 0.1829, 0.8723, 0.9608], ["Ca", 0.924, 0.2722, 0.8642], ["O", 0.4949, 0.0042, 0.2538], ["O", 0.1378, 0.9668, 0.1532], ["Si", 0.3612, 0.8451, 0.7873], ["O", 0.8666, 0.382, 0.0178], ["Ca", 0.17, 0.5109, 0.8926], ["O", 0.8329, 0.6317, 0.4808], ["Ca", 0.2228, 0.1548, 0.142], ["Ca", 0.1078, 0.9163, 0.5406], ["Si", 0.0704, 0.6655, 0.2076], ["Ca", 0.814, 0.7332, 0.3272], ["O", 0.8871, 0.7178, 0.7933], ["O", 0.7369, 0.7549, 0.6343], ["O", 0.087, 0.7125, 0.8932], ["O", 0.6061, 0.3976, 0.7592], ["Ca", 0.9421, 0.2795, 0.1595], ["Si", 0.8421, 0.5019, 0.9678], ["O", 0.3593, 0.2226, 0.5234], ["Si", 0.5958, 0.0945, 0.2552], ["Si", 0.4825, 0.5669, 0.4776], ["O", 0.4744, 0.5327, 0.3484]]}, "structure_after_r2scan": {"lattice_angstrom": [[11.36, -0.262, -0.355], [-0.262, 11.636, -0.316], [-0.355, -0.316, 12.649]], "sites_fractional": [["Ca", 0.7207, 0.0081, 0.0605], ["O", 0.1675, 0.2671, 0.4302], ["O", 0.0627, 0.5646, 0.1529], ["O", 0.8253, 0.6116, 0.05], ["O", 0.4885, 0.9057, 0.7644], ["O", 0.1909, 0.0887, 0.5554], ["Ca", 0.2666, 0.2532, 0.8319], ["Ca", 0.9667, 0.9813, 0.2572], ["O", 0.3034, 0.2586, 0.0162], ["Si", 0.7083, 0.6836, 0.0836], ["O", 0.0856, 0.3312, 0.1438], ["O", 0.0142, 0.6068, 0.3514], ["Si", 0.9627, 0.0593, 0.9813], ["Si", 0.1913, 0.8751, 0.2407], ["Si", 0.1472, 0.4549, 0.1707], ["O", 0.6926, 0.5214, 0.6555], ["O", 0.366, 0.4407, 0.9173], ["Si", 0.0818, 0.4894, 0.3855], ["O", 0.9959, 0.9334, 0.9429], ["O", 0.4292, 0.1248, 0.7995], ["Ca", 0.3584, 0.0319, 0.6387], ["Ca", 0.5573, 0.8437, 0.5605], ["O", 0.9253, 0.0762, 0.1049], ["O", 0.9464, 0.8306, 0.6325], ["Ca", 0.4612, 0.1787, 0.1054], ["Ca", 0.4847, 0.6108, 0.1742], ["O", 0.2555, 0.295, 0.6455], ["O", 0.7478, 0.0661, 0.4898], ["O", 0.7946, 0.9168, 0.7731], ["O", 0.7417, 0.9968, 0.2876], ["O", 0.9008, 0.9111, 0.4096], ["O", 0.5372, 0.0367, 0.5638], ["O", 0.1767, 0.7372, 0.2595], ["O", 0.563, 0.1064, 0.3672], ["Si", 0.0201, 0.26, 0.411], ["Si", 0.3517, 0.3906, 0.0342], ["O", 0.366, 0.6735, 0.4502], ["O", 0.6814, 0.6689, 0.2051], ["O", 0.5621, 0.0053, 0.9482], ["Ca", 0.8182, 0.2308, 0.608], ["Ca", 0.0824, 0.4002, 0.6537], ["O", 0.9702, 0.1653, 0.3222], ["Si", 0.7243, 0.4394, 0.7532], ["O", 0.3626, 0.7339, 0.8507], ["O", 0.2574, 0.9119, 0.7604], ["O", 0.3347, 0.9039, 0.2405], ["Si", 0.7688, 0.9521, 0.4117], ["Ca", 0.5369, 0.7949, 0.9413], ["O", 0.9453, 0.755, 0.2174], ["O", 0.3671, 0.7528, 0.6416], ["Ca", 0.3582, 0.3475, 0.3525], ["Ca", 0.0171, 0.6596, 0.5655], ["Si", 0.0045, 0.6453, 0.8301], ["Si", 0.5311, 0.0378, 0.8275], ["O", 0.8275, 0.082, 0.9256], ["Ca", 0.9574, 0.7829, 0.0353], ["O", 0.5837, 0.636, 0.5072], ["O", 0.0676, 0.5932, 0.7293], ["Si", 0.6117, 0.1189, 0.4951], ["Ca", 0.3431, 0.0509, 0.3735], ["Ca", 0.5674, 0.4469, 0.9352], ["O", 0.6796, 0.8467, 0.4281], ["Ca", 0.483, 0.3331, 0.6186], ["O", 0.9783, 0.2656, 0.5293], ["O", 0.063, 0.1539, 0.9569], ["O", 0.8445, 0.3767, 0.7334], ["O", 0.1876, 0.4715, 0.3006], ["O", 0.7419, 0.515, 0.8694], ["O", 0.5928, 0.6269, 0.0133], ["O", 0.4426, 0.7954, 0.091], ["O", 0.9866, 0.3816, 0.3527], ["O", 0.7378, 0.8138, 0.0469], ["O", 0.3381, 0.0004, 0.0548], ["O", 0.1495, 0.956, 0.3376], ["O", 0.1148, 0.5023, 0.5077], ["O", 0.8837, 0.1329, 0.7404], ["Si", 0.7928, 0.0547, 0.7975], ["O", 0.3609, 0.8963, 0.4947], ["Si", 0.3038, 0.7722, 0.5199], ["Si", 0.409, 0.9199, 0.1339], ["Si", 0.2402, 0.2171, 0.5356], ["O", 0.6711, 0.1704, 0.1818], ["O", 0.1312, 0.3778, 0.8228], ["Si", 0.8457, 0.8074, 0.7111], ["Si", 0.7095, 0.6234, 0.5753], ["O", 0.6331, 0.2492, 0.5372], ["O", 0.9654, 0.539, 0.9054], ["O", 0.4825, 0.396, 0.092], ["O", 0.6545, 0.0833, 0.7782], ["O", 0.1642, 0.7705, 0.5186], ["O", 0.2668, 0.4755, 0.1044], ["O", 0.4216, 0.4605, 0.51], ["O", 0.3419, 0.1884, 0.2405], ["Ca", 0.1922, 0.8979, 0.933], ["Ca", 0.9653, 0.2977, 0.8717], ["O", 0.532, 0.9956, 0.181], ["O", 0.12, 0.9047, 0.1322], ["Si", 0.3588, 0.8214, 0.7569], ["O", 0.8489, 0.3811, 0.0102], ["Ca", 0.229, 0.5609, 0.8626], ["O", 0.8194, 0.6146, 0.5036], ["Ca", 0.1849, 0.1577, 0.1212], ["Ca", 0.0673, 0.9356, 0.52], ["Si", 0.0483, 0.6701, 0.2432], ["Ca", 0.8009, 0.7088, 0.3486], ["O", 0.8881, 0.7169, 0.801], ["O", 0.7225, 0.7457, 0.6501], ["O", 0.0994, 0.7166, 0.9118], ["O", 0.6029, 0.3679, 0.77], ["Ca", 0.8964, 0.2699, 0.1743], ["Si", 0.8466, 0.5062, 0.9646], ["O", 0.3724, 0.2074, 0.493], ["Si", 0.6282, 0.0745, 0.2593], ["Si", 0.46, 0.5707, 0.4481], ["O", 0.4712, 0.5282, 0.3265]]}, "run_times": ["r²SCAN and HSE06 on the channel's crystal in our DFT code (8 atoms): 8 s on 16 vCPUs (Intel Xeon).", "melt, quench and vibrations of the glass with PET-MAD, 6 runs (115 atoms): 2,171 to 2,565 s each on 4 vCPUs (AMD EPYC).", "r²SCAN relaxation of the glass in our DFT code, 6 runs (115 atoms): 167 to 772 s each on 16 vCPUs (AMD EPYC, Intel Xeon).", "levels of the glass in our DFT code, once with HSE06 and twice with dielectric-dependent PBE0, 6 runs (115 atoms): 275 to 864 s each on 16 vCPUs (AMD EPYC, Intel Xeon).", "melt and quench of the insulator on the channel with PET-MAD, 10 runs (285 atoms): 817 to 3,492 s each on 16 vCPUs (AMD EPYC, Intel Xeon).", "r²SCAN relaxation of the stack in our DFT code, 10 runs (381 atoms): 195 to 561 s each on 16 vCPUs (AMD EPYC, Intel Xeon)."]}